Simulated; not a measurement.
{"formula": "Ba2Pd6SnSi", "space_group": "C2/m", "property": "plasma frequency and Fermi velocity", "method": {"name": "r²SCAN", "program": "The DFT code and BoltzTraP2 26.3.1", "known_error": "In our tests on 28 metals, its plasma frequencies missed the measured ones by 13% in the median and were mostly too high, most of all in the magnets Fe and FeSn, at 1.7 and 2.6 times the measured."}, "notes": ["BoltzTraP2 interpolated the bands from 690 irreducible k-points. The sums over the Fermi surface are at 300 K, without spin–orbit coupling. The plasma frequency is Drude's, unscreened. All electrons are taken to have one mean free path λ, which isn't calculated. Correlations that make electrons heavier are left out."], "structure": {"cell": {"a": 12.016, "b": 5.835, "c": 8.118, "beta": 127.51}, "sites": [["Ba", "4i", 0.2515, 0, 0.8037], ["Pd", "4i", 0.2553, 0, 0.3668], ["Pd", "8j", 0.0369, 0.2502, 0.3045], ["Sn", "2a", 0, 0, 0], ["Si", "2d", 0, 0.5, 0.5]], "relaxed_in": "r²SCAN", "starting_structure": "a calculated one from the Alexandria database"}, "values": {"plasma_frequency_eV": 3.21, "rms_fermi_velocity_1e5_m_per_s": 4.58, "resistivity_times_mean_free_path_1e-16_ohm_m2": 23.7, "lowest_plasma_frequency_eV": 3.16, "highest_plasma_frequency_eV": 3.28, "resistivity_times_mean_free_path_along_best_axis_1e-16_ohm_m2": 21.1, "resistivity_times_mean_free_path_along_worst_axis_1e-16_ohm_m2": 25.8}, "ground_state": {"method": "r²SCAN", "program": "dft", "energy_above_hull_meV_per_atom": 29, "magnetic_order": "none"}, "notes_on_the_results": {"notes": ["The plasma frequency is 3.28 eV at 19° from the normal to the bc plane, 3.20 along b and 3.16 at 19° from c, with a root mean square of 3.21. On their own k-mesh, these sums have 0.43 states per eV and atom at the Fermi level.", "The resistivity times λ is 21.1 × 10⁻¹⁶ Ω m² normal to the bc plane, 24.7 along c and 25.8 along b, with a harmonic mean of 23.7."]}, "run_times": {"this_property": ["r²SCAN single point with band energies, 5 runs (10 atoms, 200 k-points): from 17 s (bands at 95 k-points) to 32 s (bands at 320 k-points) on 16 vCPUs (AMD EPYC), summing to 2.2 min.", "BoltzTraP2, band interpolation and Boltzmann transport, 3 runs (10 atoms, 4 bands): from 3 s (95 irreducible k-points) to 4 s (690 irreducible k-points) on 4 vCPUs (AMD EPYC), summing to 10 s.", "Together these used 36 vCPU-minutes."]}}